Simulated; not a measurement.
{"material": "amorphous Al₀.₉Mg₀.₁O₁.₄₅ on Ge", "family": "amorphous insulators on silicon, germanium and other cubic channels", "design": {"channel": "Ge", "host": "Al", "guest": "Mg", "share": 0.1, "nitrogen": 0}, "what": "one periodic stack of amorphous Al₀.₉Mg₀.₁O₁.₄₅ and Ge(001), with two interfaces", "formula": "Al56Mg6Ge88O106", "method": "A stack is periodic, with two abrupt interfaces on Ge(001), and has no native oxide, interlayer, hydrogen or fixed charge. The insulator has just enough extra anions to take the electrons of the faces' cut bonds. The insulator was melted and quenched between the faces by the learned potential PET-MAD, with every mass set to 25 u, under restraints that keep the channel whole, its back bonds free of anions, the anions apart and the film unpolarised. Then r²SCAN relaxed it for up to about eight steps at one k-point, with the channel's inner planes held, and lined up the two sides by the potentials at their atoms. The insulator's edges are medians over 6 cells of the glass alone, which PET-MAD quenched and r²SCAN relaxed. They are from PBE0 with 1/ε∞ of exact exchange, in one snapshot of PET-MAD's zero-point and 300 K vibrations. The channel's edges are HSE06's at r²SCAN's lattice, with the valence edge raised as spin–orbit coupling raises r²SCAN's. The code is our DFT code, but for the channel's lattice and spin–orbit shift and the glass's ε∞, which are VASP's.", "check_against_measurements": {"summary": "This method failed its check, against internal photoemission from one group on 12 channels and photoemission from seven groups on silicon. Between channels, a change in the insulator's conduction edge over the channel's valence edge was 0.68 eV off (root mean square), where 0.5 was allowed and predicting no change gives 0.70. A change of insulator was 0.69 eV off for electrons, against 0.64, and 0.87 for holes, against 0.92. Without silica, both were about twice as far off as predicting no change. Against internal photoemission, the conduction edges of insulators other than silica lay 0.5 eV too low on silicon, on average, and 0.5 eV too high on germanium. Barriers for holes were 0.7 eV too high on average, and Al₂O₃'s and HfO₂'s on silicon 0.9 to 2.3 eV too high. Nine of the alloy channels weren't compared, SiGe among them. The channel's gap, which the barrier for electrons subtracts, is unchecked, as are the density, the permittivity and the bonds.", "properties": {}}, "caveats": ["The potential feels no long-range field, and it sets where the ions near the interface end up, and so the interface's dipole. Melting eight pairs again in r²SCAN moved their mean barriers by up to 0.7 eV, and the standard errors leave that out.", "A stack has a gap if r²SCAN gives it over 0.3 eV at its one k-point. The others are averaged in, and the mean is unsound if they are the majority.", "By our own rule, a cell is partly crystallised if its cations' strongest Bragg peak is over half a perfect crystal's. Glassy ones have 0.15 to 0.4 of it, and some lie between.", "The hybrid's gaps of these glasses can miss those of real films by about 2 eV either way. Silica's is 9.9 eV against a measured 8.9 (Afanas'ev and Stesmans, 2000)."], "against_photoemission": "This very pair wasn't compared. In the check's Al₂O₃ on Ge, the insulator's conduction edge over the channel's valence edge is 0.58 eV above one group's measured value, and the barrier for holes is 0.48 eV above what follows from that group's gap of the insulator. This design may miss by another amount.", "this_stack": {"electron_barrier_ev": 1.849, "hole_barrier_ev": 4.617, "r2scan_gap_at_one_k_point_ev": 0.716}, "mean_of_all_stacks": {"electron_barrier_ev": 2.926, "hole_barrier_ev": 3.541, "percent_with_a_gap": 90.0}, "partly_crystallised": false, "strongest_bragg_peak_of_the_cations": 0.142, "mean_atom_of_the_channel_faces": {"bonds_to_insulator_anions": 2.125, "bonds_to_insulator_cations": 0.062, "bonds_along_the_face": 0.0, "share_with_under_four_bonds": 0.0}, "largest_force_left_ev_angstrom": 0.305, "quench_ps": 13.8, "structure_from_learned_potential": {"lattice_angstrom": [[11.361, 0.0, 0.0], [0.0, 11.361, 0.0], [0.0, 0.0, 31.305]], "sites_fractional": [["Ge", 0.0343, 0.0211, 0.4564], ["Ge", 0.2647, 0.2731, 0.4574], ["Ge", 0.0167, 0.5381, 0.4525], ["Ge", 0.2722, 0.7448, 0.4561], ["Ge", 0.4838, 0.9787, 0.4515], ["Ge", 0.7512, 0.2539, 0.4602], ["Ge", 0.489, 0.4736, 0.4471], ["Ge", 0.7409, 0.7675, 0.46], ["Ge", 0.1212, 0.3787, 0.4116], ["Ge", 0.3733, 0.1316, 0.4115], ["Ge", 0.1326, 0.8688, 0.4126], ["Ge", 0.3832, 0.6233, 0.4063], ["Ge", 0.6327, 0.3648, 0.4067], ["Ge", 0.881, 0.1292, 0.4138], ["Ge", 0.6299, 0.8819, 0.4069], ["Ge", 0.8648, 0.6371, 0.4109], ["Ge", 0.9998, 0.2519, 0.3653], ["Ge", 0.2504, 0.0007, 0.3656], ["Ge", 0.9992, 0.7532, 0.3652], ["Ge", 0.2493, 0.4997, 0.3642], ["Ge", 0.5013, 0.2459, 0.3632], ["Ge", 0.7581, 0.0067, 0.3648], ["Ge", 0.5046, 0.7533, 0.3629], ["Ge", 0.7516, 0.5017, 0.3644], ["Ge", 0.125, 0.125, 0.3175], ["Ge", 0.375, 0.375, 0.3175], ["Ge", 0.125, 0.625, 0.3175], ["Ge", 0.375, 0.875, 0.3175], ["Ge", 0.625, 0.125, 0.3175], ["Ge", 0.875, 0.375, 0.3175], ["Ge", 0.625, 0.625, 0.3175], ["Ge", 0.875, 0.875, 0.3175], ["Ge", 0.0, 0.0, 0.2722], ["Ge", 0.25, 0.25, 0.2722], ["Ge", 0.0, 0.5, 0.2722], ["Ge", 0.25, 0.75, 0.2722], ["Ge", 0.5, 0.0, 0.2722], ["Ge", 0.75, 0.25, 0.2722], ["Ge", 0.5, 0.5, 0.2722], ["Ge", 0.75, 0.75, 0.2722], ["Ge", 0.125, 0.375, 0.2268], ["Ge", 0.375, 0.125, 0.2268], ["Ge", 0.125, 0.875, 0.2268], ["Ge", 0.375, 0.625, 0.2268], ["Ge", 0.625, 0.375, 0.2268], ["Ge", 0.875, 0.125, 0.2268], ["Ge", 0.625, 0.875, 0.2268], ["Ge", 0.875, 0.625, 0.2268], ["Ge", 0.0, 0.25, 0.1815], ["Ge", 0.25, 0.0, 0.1815], ["Ge", 0.0, 0.75, 0.1815], ["Ge", 0.25, 0.5, 0.1815], ["Ge", 0.5, 0.25, 0.1815], ["Ge", 0.75, 0.0, 0.1815], ["Ge", 0.5, 0.75, 0.1815], ["Ge", 0.75, 0.5, 0.1815], ["Ge", 0.125, 0.125, 0.1361], ["Ge", 0.375, 0.375, 0.1361], ["Ge", 0.125, 0.625, 0.1361], ["Ge", 0.375, 0.875, 0.1361], ["Ge", 0.625, 0.125, 0.1361], ["Ge", 0.875, 0.375, 0.1361], ["Ge", 0.625, 0.625, 0.1361], ["Ge", 0.875, 0.875, 0.1361], ["Ge", 0.9953, 0.0055, 0.0905], ["Ge", 0.2518, 0.2489, 0.093], ["Ge", 0.0005, 0.5036, 0.0926], ["Ge", 0.2407, 0.7614, 0.0895], ["Ge", 0.5023, 0.0001, 0.0898], ["Ge", 0.7455, 0.2522, 0.0896], ["Ge", 0.5, 0.5077, 0.0898], ["Ge", 0.7487, 0.7513, 0.0893], ["Ge", 0.1294, 0.3791, 0.0515], ["Ge", 0.3733, 0.1306, 0.0464], ["Ge", 0.1234, 0.8975, 0.042], ["Ge", 0.3785, 0.6471, 0.0471], ["Ge", 0.6379, 0.3921, 0.0442], ["Ge", 0.868, 0.1245, 0.044], ["Ge", 0.6515, 0.9037, 0.0451], ["Ge", 0.8811, 0.6223, 0.0457], ["Ge", 0.0067, 0.2543, 0.0079], ["Ge", 0.2214, 0.0585, 0.9951], ["Ge", 0.987, 0.7691, 0.0042], ["Ge", 0.2729, 0.4889, 0.0088], ["Ge", 0.4928, 0.274, 0.0078], ["Ge", 0.8176, 0.9915, 0.9806], ["Ge", 0.5182, 0.776, 0.0085], ["Ge", 0.8047, 0.4663, 0.9964], ["Al", 0.8863, 0.9318, 0.5314], ["Al", 0.4146, 0.6283, 0.8873], ["Al", 0.2967, 0.5534, 0.7361], ["O", 0.2984, 0.4409, 0.7786], ["O", 0.5066, 0.1135, 0.8877], ["Mg", 0.1787, 0.9734, 0.8374], ["Al", 0.4134, 0.0055, 0.5783], ["O", 0.1184, 0.5271, 0.642], ["O", 0.0145, 0.0097, 0.5148], ["O", 0.6587, 0.6873, 0.7931], ["O", 0.3224, 0.7151, 0.9234], ["O", 0.6977, 0.1691, 0.7182], ["O", 0.0576, 0.8182, 0.8091], ["Al", 0.7232, 0.1042, 0.7681], ["Al", 0.4444, 0.3897, 0.786], ["O", 0.4669, 0.8242, 0.7737], ["Al", 0.5206, 0.9595, 0.7499], ["Al", 0.6895, 0.5294, 0.7951], ["Mg", 0.2175, 0.1433, 0.6165], ["Al", 0.1724, 0.626, 0.5277], ["Al", 0.609, 0.1958, 0.6148], ["O", 0.4782, 0.0317, 0.8054], ["O", 0.7362, 0.5254, 0.5533], ["Al", 0.7099, 0.835, 0.7996], ["O", 0.1084, 0.2076, 0.5707], ["O", 0.9611, 0.5388, 0.5049], ["Al", 0.0495, 0.5326, 0.5914], ["O", 0.2946, 0.7154, 0.5136], ["O", 0.2684, 0.9382, 0.7867], ["O", 0.1298, 0.3413, 0.8314], ["Al", 0.8919, 0.7959, 0.7279], ["O", 0.7222, 0.8249, 0.6267], ["O", 0.1371, 0.6282, 0.4716], ["Al", 0.4506, 0.0499, 0.6772], ["Al", 0.9905, 0.0223, 0.9017], ["O", 0.9281, 0.4803, 0.697], ["Mg", 0.551, 0.429, 0.8702], ["O", 0.5148, 0.1895, 0.662], ["O", 0.3083, 0.2516, 0.9092], ["Al", 0.0927, 0.6896, 0.7772], ["O", 0.0754, 0.7103, 0.9636], ["O", 0.9575, 0.6928, 0.6447], ["O", 0.5532, 0.9316, 0.6918], ["O", 0.5543, 0.578, 0.9035], ["Al", 0.0026, 0.7979, 0.8649], ["Al", 0.0325, 0.5627, 0.8564], ["Al", 0.3099, 0.8274, 0.753], ["O", 0.2857, 0.0141, 0.9428], ["O", 0.6699, 0.188, 0.8123], ["Al", 0.3468, 0.099, 0.8951], ["O", 0.8694, 0.0813, 0.7756], ["O", 0.1563, 0.1145, 0.4701], ["O", 0.2184, 0.5041, 0.9524], ["O", 0.7136, 0.0146, 0.9305], ["O", 0.6674, 0.9582, 0.7662], ["Al", 0.8197, 0.1475, 0.6759], ["O", 0.0696, 0.5522, 0.8026], ["Al", 0.1794, 0.6494, 0.931], ["Al", 0.8047, 0.6972, 0.6466], ["Al", 0.3546, 0.8702, 0.9297], ["O", 0.8483, 0.8527, 0.4864], ["Al", 0.1318, 0.4182, 0.7795], ["O", 0.3083, 0.8583, 0.7008], ["O", 0.4523, 0.6046, 0.7389], ["O", 0.0763, 0.6802, 0.57], ["Al", 0.4964, 0.5489, 0.6866], ["O", 0.0968, 0.9125, 0.8877], ["Mg", 0.8258, 0.537, 0.889], ["O", 0.1303, 0.1818, 0.9815], ["O", 0.5352, 0.1114, 0.5749], ["Al", 0.6264, 0.8097, 0.6721], ["O", 0.4768, 0.8659, 0.5792], ["Al", 0.9721, 0.3296, 0.7006], ["O", 0.9137, 0.6652, 0.861], ["Al", 0.9705, 0.9508, 0.7819], ["O", 0.5311, 0.5092, 0.8069], ["Al", 0.3184, 0.393, 0.9291], ["Al", 0.4502, 0.729, 0.6058], ["O", 0.8822, 0.9155, 0.8744], ["O", 0.8342, 0.3323, 0.4975], ["O", 0.8989, 0.2658, 0.8307], ["O", 0.2742, 0.0469, 0.5591], ["O", 0.3966, 0.8508, 0.4631], ["O", 0.6797, 0.2701, 0.8923], ["Al", 0.5263, 0.16, 0.8339], ["O", 0.8252, 0.3091, 0.6752], ["O", 0.6001, 0.4285, 0.6867], ["O", 0.497, 0.2951, 0.7494], ["O", 0.3469, 0.4943, 0.6823], ["O", 0.7194, 0.0983, 0.6327], ["Al", 0.4997, 0.6652, 0.7902], ["O", 0.4675, 0.8622, 0.9655], ["O", 0.1271, 0.3186, 0.6816], ["O", 0.7295, 0.4502, 0.8425], ["Al", 0.6522, 0.6396, 0.9406], ["O", 0.8512, 0.8383, 0.9882], ["O", 0.2292, 0.1885, 0.7562], ["Mg", 0.4721, 0.7957, 0.5202], ["O", 0.7601, 0.524, 0.9459], ["Mg", 0.2831, 0.2917, 0.8476], ["Al", 0.6312, 0.068, 0.5311], ["Al", 0.7678, 0.4546, 0.6947], ["Al", 0.1405, 0.1881, 0.7119], ["O", 0.9176, 0.8746, 0.5827], ["O", 0.4575, 0.3013, 0.8334], ["O", 0.4167, 0.0631, 0.7316], ["O", 0.8529, 0.8363, 0.7807], ["O", 0.1295, 0.6621, 0.8791], ["O", 0.8937, 0.0084, 0.6536], ["O", 0.5614, 0.4862, 0.4953], ["Al", 0.9787, 0.1879, 0.7903], ["O", 0.5039, 0.6407, 0.5654], ["Al", 0.7609, 0.448, 0.6028], ["O", 0.9483, 0.03, 0.955], ["Al", 0.0343, 0.9929, 0.6763], ["Al", 0.5782, 0.2772, 0.7046], ["O", 0.5672, 0.194, 0.9695], ["O", 0.6701, 0.3287, 0.6027], ["Al", 0.8597, 0.4518, 0.5292], ["O", 0.7606, 0.0054, 0.5543], ["Al", 0.163, 0.1177, 0.5281], ["O", 0.5938, 0.6497, 0.9909], ["Al", 0.6097, 0.5891, 0.5307], ["O", 0.5332, 0.6869, 0.6576], ["O", 0.3758, 0.9277, 0.8782], ["O", 0.6356, 0.8848, 0.8471], ["Al", 0.2036, 0.3319, 0.5616], ["Al", 0.626, 0.1491, 0.9221], ["O", 0.7622, 0.7543, 0.6994], ["O", 0.9115, 0.3573, 0.9794], ["O", 0.2458, 0.6909, 0.7639], ["O", 0.4394, 0.7182, 0.841], ["O", 0.529, 0.9732, 0.5067], ["O", 0.1476, 0.5133, 0.7264], ["O", 0.165, 0.0795, 0.6732], ["O", 0.0236, 0.3129, 0.7572], ["Al", 0.7539, 0.292, 0.8443], ["O", 0.7445, 0.4756, 0.7494], ["O", 0.3851, 0.3847, 0.9818], ["Al", 0.4714, 0.8827, 0.8364], ["O", 0.9739, 0.1622, 0.7029], ["O", 0.3637, 0.4777, 0.8848], ["O", 0.2712, 0.326, 0.6127], ["O", 0.3061, 0.7461, 0.621], ["O", 0.0321, 0.1656, 0.8904], ["O", 0.0606, 0.0615, 0.8047], ["O", 0.2916, 0.119, 0.8404], ["O", 0.2544, 0.2601, 0.5146], ["O", 0.9912, 0.9197, 0.7248], ["O", 0.0044, 0.691, 0.73], ["O", 0.3592, 0.0085, 0.6342], ["Al", 0.0285, 0.7895, 0.6067], ["Al", 0.3207, 0.0842, 0.78], ["Al", 0.7954, 0.9656, 0.6108], ["O", 0.7198, 0.7538, 0.9159], ["Al", 0.7359, 0.8881, 0.8937], ["Al", 0.0159, 0.3013, 0.8677], ["O", 0.1099, 0.8839, 0.6402], ["O", 0.9745, 0.4436, 0.8851], ["O", 0.6384, 0.7214, 0.5005], ["O", 0.7559, 0.5507, 0.6455], ["Al", 0.2271, 0.4176, 0.6558], ["O", 0.9181, 0.4474, 0.5846], ["Al", 0.04, 0.5807, 0.6899], ["O", 0.1611, 0.4813, 0.5539], ["O", 0.6588, 0.1646, 0.4903], ["O", 0.3587, 0.3995, 0.4607], ["Al", 0.2664, 0.8703, 0.6489]]}, "structure_after_r2scan": {"lattice_angstrom": [[11.361, 0.0, 0.0], [0.0, 11.361, 0.0], [0.0, 0.0, 31.305]], "sites_fractional": [["Ge", 0.0206, 0.0191, 0.4525], ["Ge", 0.254, 0.2679, 0.455], ["Ge", 0.0053, 0.5297, 0.4492], ["Ge", 0.2597, 0.7403, 0.4537], ["Ge", 0.475, 0.9697, 0.4482], ["Ge", 0.7356, 0.2459, 0.4557], ["Ge", 0.4764, 0.467, 0.4451], ["Ge", 0.7313, 0.7609, 0.4564], ["Ge", 0.1139, 0.3739, 0.4101], ["Ge", 0.3675, 0.1272, 0.4117], ["Ge", 0.1243, 0.8675, 0.4118], ["Ge", 0.3749, 0.6203, 0.4058], ["Ge", 0.623, 0.3643, 0.4046], ["Ge", 0.8704, 0.1261, 0.4112], ["Ge", 0.6223, 0.8768, 0.4045], ["Ge", 0.858, 0.6331, 0.4088], ["Ge", 0.9951, 0.2481, 0.3636], ["Ge", 0.2467, 0.9977, 0.3648], ["Ge", 0.9957, 0.7506, 0.3639], ["Ge", 0.2445, 0.4957, 0.3632], ["Ge", 0.4956, 0.2407, 0.3621], ["Ge", 0.7525, 0.0016, 0.3628], ["Ge", 0.4982, 0.7474, 0.3616], ["Ge", 0.7469, 0.4976, 0.3626], ["Ge", 0.125, 0.125, 0.3175], ["Ge", 0.375, 0.375, 0.3175], ["Ge", 0.125, 0.625, 0.3175], ["Ge", 0.375, 0.875, 0.3175], ["Ge", 0.625, 0.125, 0.3175], ["Ge", 0.875, 0.375, 0.3175], ["Ge", 0.625, 0.625, 0.3175], ["Ge", 0.875, 0.875, 0.3175], ["Ge", 0.0, 0.0, 0.2722], ["Ge", 0.25, 0.25, 0.2722], ["Ge", 0.0, 0.5, 0.2722], ["Ge", 0.25, 0.75, 0.2722], ["Ge", 0.5, 0.0, 0.2722], ["Ge", 0.75, 0.25, 0.2722], ["Ge", 0.5, 0.5, 0.2722], ["Ge", 0.75, 0.75, 0.2722], ["Ge", 0.125, 0.375, 0.2268], ["Ge", 0.375, 0.125, 0.2268], ["Ge", 0.125, 0.875, 0.2268], ["Ge", 0.375, 0.625, 0.2268], ["Ge", 0.625, 0.375, 0.2268], ["Ge", 0.875, 0.125, 0.2268], ["Ge", 0.625, 0.875, 0.2268], ["Ge", 0.875, 0.625, 0.2268], ["Ge", 0.0, 0.25, 0.1815], ["Ge", 0.25, 0.0, 0.1815], ["Ge", 0.0, 0.75, 0.1815], ["Ge", 0.25, 0.5, 0.1815], ["Ge", 0.5, 0.25, 0.1815], ["Ge", 0.75, 0.0, 0.1815], ["Ge", 0.5, 0.75, 0.1815], ["Ge", 0.75, 0.5, 0.1815], ["Ge", 0.125, 0.125, 0.1361], ["Ge", 0.375, 0.375, 0.1361], ["Ge", 0.125, 0.625, 0.1361], ["Ge", 0.375, 0.875, 0.1361], ["Ge", 0.625, 0.125, 0.1361], ["Ge", 0.875, 0.375, 0.1361], ["Ge", 0.625, 0.625, 0.1361], ["Ge", 0.875, 0.875, 0.1361], ["Ge", 0.0006, 0.0016, 0.0916], ["Ge", 0.2537, 0.2453, 0.0925], ["Ge", 0.0028, 0.4986, 0.0928], ["Ge", 0.2444, 0.7573, 0.091], ["Ge", 0.5053, 0.9973, 0.0873], ["Ge", 0.7468, 0.2509, 0.0896], ["Ge", 0.5037, 0.5022, 0.0904], ["Ge", 0.7536, 0.7478, 0.0876], ["Ge", 0.1276, 0.3718, 0.0505], ["Ge", 0.3712, 0.1253, 0.0434], ["Ge", 0.1297, 0.8919, 0.043], ["Ge", 0.3748, 0.6347, 0.0492], ["Ge", 0.6373, 0.3878, 0.042], ["Ge", 0.873, 0.1211, 0.0465], ["Ge", 0.6435, 0.8838, 0.039], ["Ge", 0.8869, 0.6159, 0.0442], ["Ge", 0.9977, 0.2536, 0.0072], ["Ge", 0.2112, 0.0535, 0.9936], ["Ge", 0.0082, 0.754, 0.0045], ["Ge", 0.2735, 0.4785, 0.0094], ["Ge", 0.4921, 0.2684, 0.0059], ["Ge", 0.8165, 0.9671, 0.9923], ["Ge", 0.4966, 0.7606, 0.006], ["Ge", 0.7988, 0.4711, 0.993], ["Al", 0.8696, 0.933, 0.5274], ["Al", 0.4119, 0.6247, 0.8835], ["Al", 0.2638, 0.5554, 0.7296], ["O", 0.2652, 0.4478, 0.7727], ["O", 0.4671, 0.1294, 0.8822], ["Mg", 0.1197, 0.9944, 0.831], ["Al", 0.3851, 0.9982, 0.5734], ["O", 0.0847, 0.5192, 0.6364], ["O", 0.9993, 0.0081, 0.511], ["O", 0.6205, 0.6822, 0.7835], ["O", 0.3174, 0.708, 0.9189], ["O", 0.6614, 0.1715, 0.7117], ["O", 0.0145, 0.8154, 0.8019], ["Al", 0.6771, 0.0963, 0.7608], ["Al", 0.4052, 0.3843, 0.7796], ["O", 0.4237, 0.819, 0.7686], ["Al", 0.4803, 0.9438, 0.7408], ["Al", 0.6523, 0.5261, 0.7854], ["Mg", 0.1709, 0.1584, 0.6235], ["Al", 0.1566, 0.6197, 0.5243], ["Al", 0.5782, 0.1873, 0.6089], ["O", 0.4404, 0.0297, 0.8011], ["O", 0.7207, 0.5147, 0.5495], ["Al", 0.6701, 0.829, 0.7918], ["O", 0.0972, 0.1966, 0.568], ["O", 0.9467, 0.5266, 0.5015], ["Al", 0.0274, 0.5209, 0.5843], ["O", 0.2775, 0.7116, 0.5114], ["O", 0.2291, 0.9357, 0.7847], ["O", 0.1011, 0.343, 0.8273], ["Al", 0.8524, 0.7794, 0.7212], ["O", 0.6998, 0.8244, 0.6207], ["O", 0.1227, 0.6225, 0.4684], ["Al", 0.4177, 0.047, 0.6708], ["Al", 0.9323, 0.013, 0.8957], ["O", 0.897, 0.473, 0.6926], ["Mg", 0.5344, 0.4273, 0.8639], ["O", 0.4806, 0.1855, 0.6552], ["O", 0.2761, 0.2483, 0.9075], ["Al", 0.0537, 0.6833, 0.7728], ["O", 0.091, 0.7102, 0.9602], ["O", 0.9291, 0.6915, 0.6403], ["O", 0.5152, 0.922, 0.683], ["O", 0.5657, 0.5896, 0.8897], ["Al", 0.9518, 0.8021, 0.8563], ["Al", 0.0165, 0.5386, 0.8545], ["Al", 0.2663, 0.8262, 0.7495], ["O", 0.2597, 0.0077, 0.9399], ["O", 0.6292, 0.1881, 0.8036], ["Al", 0.3161, 0.0922, 0.8926], ["O", 0.817, 0.0581, 0.7742], ["O", 0.139, 0.1162, 0.4659], ["O", 0.2178, 0.493, 0.9547], ["O", 0.6773, 0.0396, 0.9064], ["O", 0.6245, 0.9489, 0.7575], ["Al", 0.783, 0.1488, 0.6703], ["O", 0.0337, 0.5465, 0.7977], ["Al", 0.1809, 0.6291, 0.9278], ["Al", 0.7758, 0.6909, 0.6384], ["Al", 0.3346, 0.864, 0.9292], ["O", 0.8338, 0.8511, 0.4831], ["Al", 0.1058, 0.4175, 0.7753], ["O", 0.2661, 0.8516, 0.6967], ["O", 0.4188, 0.6049, 0.7321], ["O", 0.0536, 0.671, 0.5653], ["Al", 0.4645, 0.5447, 0.6806], ["O", 0.0468, 0.9088, 0.8801], ["Mg", 0.7954, 0.5245, 0.8813], ["O", 0.106, 0.1639, 0.9789], ["O", 0.5079, 0.1029, 0.5688], ["Al", 0.5961, 0.8042, 0.6636], ["O", 0.4537, 0.8616, 0.5777], ["Al", 0.941, 0.3249, 0.6929], ["O", 0.9077, 0.6549, 0.8626], ["Al", 0.9267, 0.9414, 0.7729], ["O", 0.4969, 0.5026, 0.7998], ["Al", 0.3128, 0.3834, 0.9288], ["Al", 0.4229, 0.7211, 0.5998], ["O", 0.835, 0.9081, 0.8634], ["O", 0.8199, 0.319, 0.494], ["O", 0.863, 0.2628, 0.8133], ["O", 0.2578, 0.0207, 0.5457], ["O", 0.3873, 0.8423, 0.4599], ["O", 0.6424, 0.2871, 0.8802], ["Al", 0.4897, 0.1599, 0.828], ["O", 0.7963, 0.3098, 0.6614], ["O", 0.5688, 0.425, 0.677], ["O", 0.4596, 0.3003, 0.7403], ["O", 0.3157, 0.4925, 0.6766], ["O", 0.6839, 0.0874, 0.6294], ["Al", 0.4619, 0.6593, 0.7843], ["O", 0.4156, 0.8626, 0.9754], ["O", 0.0939, 0.3022, 0.6738], ["O", 0.7049, 0.4512, 0.8308], ["Al", 0.6408, 0.6485, 0.9345], ["O", 0.8755, 0.8228, 0.9881], ["O", 0.2252, 0.1976, 0.7562], ["Mg", 0.4639, 0.7907, 0.5171], ["O", 0.7547, 0.5377, 0.9429], ["Mg", 0.247, 0.2798, 0.8459], ["Al", 0.6125, 0.0654, 0.5265], ["Al", 0.7363, 0.4513, 0.6863], ["Al", 0.119, 0.1958, 0.7177], ["O", 0.896, 0.8711, 0.5783], ["O", 0.4127, 0.2945, 0.8251], ["O", 0.3818, 0.0525, 0.7251], ["O", 0.8126, 0.8212, 0.7732], ["O", 0.1416, 0.5862, 0.8781], ["O", 0.8771, 0.0274, 0.645], ["O", 0.5474, 0.4725, 0.4937], ["Al", 0.9233, 0.1761, 0.77], ["O", 0.4872, 0.6402, 0.5593], ["Al", 0.7427, 0.4284, 0.5981], ["O", 0.8866, 0.0291, 0.9483], ["Al", 0.0058, 0.979, 0.671], ["Al", 0.5423, 0.2773, 0.697], ["O", 0.5564, 0.2045, 0.962], ["O", 0.6434, 0.3154, 0.5937], ["Al", 0.8417, 0.4408, 0.5245], ["O", 0.7449, 0.01, 0.5501], ["Al", 0.148, 0.1085, 0.524], ["O", 0.5499, 0.6378, 0.9779], ["Al", 0.5953, 0.5803, 0.527], ["O", 0.5051, 0.6795, 0.6504], ["O", 0.3643, 0.9235, 0.8787], ["O", 0.5962, 0.8726, 0.839], ["Al", 0.1907, 0.3236, 0.5588], ["Al", 0.5961, 0.1634, 0.9116], ["O", 0.7257, 0.7403, 0.6916], ["O", 0.9022, 0.3569, 0.9782], ["O", 0.2058, 0.6877, 0.7588], ["O", 0.4079, 0.7108, 0.8355], ["O", 0.525, 0.9587, 0.5025], ["O", 0.1183, 0.5067, 0.7178], ["O", 0.1193, 0.08, 0.679], ["O", 0.0181, 0.3037, 0.749], ["Al", 0.7216, 0.2932, 0.8318], ["O", 0.7081, 0.4702, 0.7402], ["O", 0.3791, 0.3718, 0.9821], ["Al", 0.4347, 0.8763, 0.8316], ["O", 0.9049, 0.1736, 0.7094], ["O", 0.3763, 0.4711, 0.889], ["O", 0.247, 0.3234, 0.6115], ["O", 0.2793, 0.739, 0.6157], ["O", 0.9832, 0.145, 0.8746], ["O", 0.026, 0.0615, 0.7827], ["O", 0.2496, 0.1078, 0.8401], ["O", 0.2427, 0.2536, 0.5123], ["O", 0.9419, 0.9075, 0.7156], ["O", 0.9695, 0.6809, 0.7249], ["O", 0.3193, 0.0075, 0.6292], ["Al", 0.0045, 0.7817, 0.6012], ["Al", 0.294, 0.0765, 0.7781], ["Al", 0.7738, 0.9668, 0.6059], ["O", 0.6809, 0.7878, 0.9214], ["Al", 0.6893, 0.9011, 0.8861], ["Al", 0.9757, 0.2854, 0.854], ["O", 0.084, 0.8806, 0.6343], ["O", 0.9306, 0.421, 0.8757], ["O", 0.6279, 0.7093, 0.4958], ["O", 0.7324, 0.543, 0.6373], ["Al", 0.1939, 0.4152, 0.6533], ["O", 0.8998, 0.4304, 0.5794], ["Al", 0.0071, 0.5755, 0.6837], ["O", 0.1468, 0.4735, 0.5499], ["O", 0.6363, 0.1576, 0.4838], ["O", 0.3422, 0.3989, 0.4576], ["Al", 0.2392, 0.8627, 0.6436]]}, "definitions": "The barrier for holes is the channel's valence edge less the insulator's, and that for electrons is the insulator's conduction edge less the channel's. By our own rule, the glass's valence edge passes over one filled level for every 20 anions, which in oxides usually puts it 0.2 to 0.7 eV under the highest, and with nitrogen can put it further. Its conduction edge passes over up to as many empty levels that are spread over fewer than ten atoms.", "run_times": ["r²SCAN and HSE06 on the channel's crystal in our DFT code (8 atoms): 44 s on 16 vCPUs (Intel Xeon).", "melt, quench and vibrations of the glass with PET-MAD, 6 runs (125 atoms): 3,907 to 4,171 s each on 4 vCPUs (AMD EPYC).", "r²SCAN relaxation of the glass in our DFT code, 6 runs (125 atoms): 93 to 195 s each on 16 vCPUs (AMD EPYC).", "levels of the glass in our DFT code, once with HSE06 and twice with dielectric-dependent PBE0, 6 runs (125 atoms): 194 to 330 s each on 16 vCPUs (AMD EPYC).", "melt and quench of the insulator on the channel with PET-MAD, 10 runs (256 atoms): 741 to 1,658 s each on 16 vCPUs (AMD EPYC, Intel Xeon).", "r²SCAN relaxation of the stack in our DFT code, 10 runs (256 atoms): 198 to 446 s each on 16 vCPUs (AMD EPYC, Intel Xeon)."]}